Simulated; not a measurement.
{"formula": "Sr2YTaO6", "space_group": "P2_1/c", "property": "effective masses", "method": {"name": "r²SCAN without spin–orbit coupling or phonons, as the bare bands' conductivity masses, averaged over each edge's carriers at 300 K", "program": "The DFT code and BoltzTraP2 26.3.1"}, "notes": ["A carrier's mass is the harmonic mean over directions.", "The distance to the next band is the least at one k-point, among the states within 0.1 eV of the edge.", "Spin–orbit coupling on its heavy atoms can change the masses markedly.", "Coordinates of k are in the reciprocal axes of the conventional cell.", "The remaining notes are on the crystal's structure and ground state.", "In a wide-gap oxide of Ti, V, Nb, Ta, Mo or W, the gap in r²SCAN is typically 0 to 15% below the measured edge of absorption, by our tests."], "caution": "Some of these results are doubtful; see the notes after them.", "values": {"electron_mass_mₑ": 0.91, "electron_masses_by_direction_mₑ": {"at 5° from the normal to the ab plane": 0.86, "along b": 0.88, "at 5° from a": 1.0}, "electron_density_of_states_mass_mₑ": 0.87, "effective_density_of_conduction_states_at_300_K_per_cm3": 2e+19, "conduction_bottom_at": "Γ", "distance_to_the_next_conduction_band_eV": 0.05, "hole_mass_mₑ": 6.8, "hole_masses_by_direction_mₑ": {"along a": 5.6, "normal to the ab plane": 6.9, "along b": 8.6}, "hole_density_of_states_mass_mₑ": 15, "effective_density_of_valence_states_at_300_K_per_cm3": 1.5e+21, "valence_top_at": "near k = (0.16, 0, 0)", "distance_to_the_next_valence_band_eV": 0.0}, "structure": {"cell": {"a": 5.808, "b": 5.884, "c": 10.07, "beta": 125.02}, "sites": [["Sr", "4e", 0.258, 0.0363, 0.7496], ["Y", "2a", 0, 0, 0], ["Ta", "2d", 0.5, 0, 0.5], ["O", "4e", 0.1848, 0.0238, 0.2655], ["O", "4e", 0.2676, 0.6973, 0.041], ["O", "4e", 0.3502, 0.226, 0.0447]], "relaxed_in": "r²SCAN", "starting_structure": "a measured one from the Crystallography Open Database"}, "ground_state": {"method": "r²SCAN", "program": "dft", "energy_above_hull_meV_per_atom": 0, "magnetic_order": "none"}, "notes_on_the_results": {"on_the_method": {"known_error": "We have no test on bands as narrow as its holes', whose masses depend strongly on the functional, and whose real carriers often hop as small polarons, while in our tests the electrons' masses of 12 semiconductors were 8% off HSE06's."}}, "run_times": {"this_property": ["r²SCAN single point with band energies, 5 runs (20 atoms, 36 k-points): from 14 s (bands at 63 k-points) to 29 s (bands at 320 k-points) on 16 vCPUs, summing to 1.9 min.", "r²SCAN single point with band energies, 2 runs (20 atoms, 36 k-points): 7 s (bands at 1 k-point) and 8 s (bands at 8 k-points) on 4 vCPUs (AMD EPYC).", "BoltzTraP2, band interpolation and Boltzmann transport (20 atoms, 14 bands, 588 irreducible k-points): 32 s on 4 vCPUs (AMD EPYC).", "Together these used 33 vCPU-minutes."]}}